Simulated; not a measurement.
{"title": "SiCl₄(g) → SiCl₃* + Cl*, at the two atoms of one dimer (bare Ge and bare Ge) on otherwise Cl-covered Ge(001)-2×1", "sort": "dissociative adsorption", "process": "epitaxy on Ge from the vapour, or its doping, pretreatment or contamination", "equation": "SiCl₄(g) → SiCl₃* + Cl*", "surface": "Cl-covered Ge(001)-2×1: rows of dimers, eight to a cell. Each dangling bond bears Cl, except at the reacting site. The site is the two atoms of one dimer (Ge and Ge), which are bare. What it costs to uncover a site isn't counted. In the equation, * marks a group on the surface.", "molecules": ["silicon tetrachloride"], "series": [{"series": "dissociative adsorption, as the cover of the other sites changes (reaction: SiCl₄(g) → SiCl₃* + Cl*; crystal: Ge; face: (001)-2×1; at the two atoms of one dimer (bare Ge and bare Ge))", "what_changes": "the cover of the other sites", "here": "Cl"}, {"series": "dissociative adsorption, as the crystal changes (reaction: SiCl₄(g) → SiCl₃* + Cl*; face: (001)-2×1; cover of the other sites: Cl; site: the two atoms of one dimer)", "what_changes": "the crystal", "here": "Ge, at the two atoms of one dimer (bare Ge and bare Ge)"}, {"series": "dissociative adsorption, as the reaction changes (crystal: Ge; face: (001)-2×1; cover of the other sites: Cl; at the two atoms of one dimer (bare Ge and bare Ge))", "what_changes": "the reaction", "here": "SiCl₄(g) → SiCl₃* + Cl*"}], "method": {"slab": "The slab has 7 atomic layers, and was built at the bulk's r²SCAN+rVV10 lattice constants. Its lowest two layers are held, as is the underside's ending of H. The top's reconstruction and cover were chosen, and weren't tested against others. For this record DFT relaxed all but the 64 held atoms of the slab's 158 (Ge₁₁₂H₃₂Cl₁₄), in a periodic cell of 16.00 by 16.00 Å at 90° (2.56 nm²) that is 27.5 Å high.", "dft": "Plane-wave PAW DFT in our DFT code, with a cutoff of 510 eV (around which the plane waves fade out), the single k-point (0.25, 0.25), Gaussian smearing of 0.02 eV and a dipole correction. Each gas is one molecule in a box, at the same cutoff. Structures were converged on r²SCAN+rVV10's own forces, to 0.03 eV/Å unless a doubt says otherwise, by our optimiser, in which a learned potential only chooses the next point. Each energy is then a single point with a search for lower electronic states, magnetic ones included. The values in HSE06-D3(BJ), rev-vdW-DF2 and RPBE are such single points on r²SCAN+rVV10's structures, and not those methods' own minima or saddles. RPBE has no dispersion term, so can put a state that dispersion binds, as it does a large adsorbed molecule, far too high.", "search": "Paths were searched with the potential PET-MAD (PET-MAD-S 1.6, learned from r²SCAN without spin), with D3(BJ) added. From 2 choices of reacting atoms it relaxed 97 poses with the bonds half made, tried to climb from 5 of them to saddles, and drove the bonds from 10 other starts, and found 7 paths, repeats included. One of the lowest paths was then tried in DFT. Each saddle has a negative curvature in DFT, and was followed down on both sides. A lower path, or another reaction altogether, may exist. Any barrier between the gas and the path's start wasn't searched for in DFT.", "clusters": "A value “on a cluster” is the slab's in HSE06-D3(BJ), plus the named method's less HSE06-D3(BJ)'s on H12Cl4Ge9Si, which is cut from each structure around the reacting atoms, with H on its 12 cut bonds. A gas is its own cluster. Those runs are our DFT code's, all-electron and scalar-relativistic, with the functionals in x2c-TZVPPall with added diffuse functions, and with no counterpoise correction. Whatever the cluster leaves out, such as most of a molecule's binding by dispersion, stays the hybrid's. As a test of the cut, the change from r²SCAN+rVV10 to HSE06-D3(BJ) in the barrier differs by 0.00 eV between cluster and slab, or 0% of that value.", "zero_point_terms": "They are harmonic, from the vibrations of 11 atoms at and around the reacting bonds, with all the others held. Each is for r²SCAN+rVV10's own states, and needn't suit a method whose value is between others.", "warnings": "The optimiser's points go through the program's interface for dynamics, which can warn of a trajectory's energy whenever the search jumps to an unrelated structure. A real change of electronic state at a given structure shows against its single point, and is then listed as a doubt."}, "known_errors": ["This sort of step missed our check against measurements. Against 3 measured activation energies of hydrides' and HCl's sticking on Si(001) and Ge(001), with zero-point terms added and the lowest of our mechanisms for each, r²SCAN+rVV10 was off by 0.33 eV on average (98% of their mean size), and too low in each. On the same structures the error was 0.26 eV (77%) in HSE06-D3(BJ), 0.21 eV (62%) in rev-vdW-DF2, 0.19 eV (57%) in RPBE. An apparent activation energy of sticking is only a rough measure of the saddle's energy from the gas.", "In 94 random steps of this kind, a second search with two to four times the tries found a path more than 0.1 eV lower, or one with no barrier, in 6, where barriers averaged 1.0 eV. Six slower ones hadn't ended, and neither search can find a mechanism that wasn't among its routes.", "On our structures, mostly of non-metals, VASP's single points repeated 133 of r²SCAN+rVV10's barriers to 0.008 eV on average (1% of their mean size), and 159 reaction energies to 0.012 eV (1%). A finer k-mesh moved such values by under 0.01 eV on average (under 1%), and by 0.17 eV at most.", "Energies are electronic ones, extrapolated to no smearing, with no zero-point, thermal or entropy terms and no spin–orbit coupling. They hold for this slab and coverage, and the slab's size wasn't varied for this case."], "reacting_bonds": {"site_and_mechanism": "SiCl₃ goes to a surface Ge atom and Cl to the other", "bonds_to_form": ["Si159–Ge12", "Cl160–Ge11"], "bonds_to_break": ["Si159–Cl160"]}, "outcome": "One saddle was found on the path.", "values": [{"quantity": "barrier", "definition": "The energy of the saddle less that of the path's start.", "eV": {"r²SCAN+rVV10": 0.88, "HSE06-D3(BJ)": 0.88, "rev-vdW-DF2": 0.93, "RPBE": 1.06, "ωB97M-V on a cluster": 1.07}, "agreement": "The slab's 3 methods with dispersion span 0.05 eV, or 6% of r²SCAN+rVV10's value.", "zero_point_term_to_add_eV": {"r²SCAN+rVV10": -0.01}}, {"quantity": "saddle's energy from the gas", "definition": "The energy of the saddle less that of the reactants apart. It's negative where the saddle lies below the gas's level.", "eV": {"r²SCAN+rVV10": 0.26, "HSE06-D3(BJ)": 0.12, "rev-vdW-DF2": 0.35, "RPBE": 1.34, "ωB97M-V on a cluster": 0.32}, "agreement": "The slab's 3 methods with dispersion agree on the sign, and span 0.23 eV, or 88% of r²SCAN+rVV10's value. RPBE, without dispersion, has the same sign as r²SCAN+rVV10.", "zero_point_term_to_add_eV": {"r²SCAN+rVV10": 0.01}}, {"quantity": "reverse barrier", "definition": "The energy of the saddle less that of the path's end.", "eV": {"r²SCAN+rVV10": 1.59, "HSE06-D3(BJ)": 1.64, "rev-vdW-DF2": 1.31, "RPBE": 1.17, "ωB97M-V on a cluster": 1.72}, "agreement": "The slab's 3 methods with dispersion span 0.33 eV, or 21% of r²SCAN+rVV10's value.", "zero_point_term_to_add_eV": {"r²SCAN+rVV10": -0.02}}, {"quantity": "largest rise", "definition": "Each method's own largest rise from one state to a later one, between the reactants and the products, among the states that it calculated. In r²SCAN+rVV10 it's from the path's start to the saddle.", "eV": {"r²SCAN+rVV10": 0.88, "HSE06-D3(BJ)": 0.88, "rev-vdW-DF2": 0.93, "RPBE": 1.34, "ωB97M-V on a cluster": 1.07}, "agreement": "The slab's 3 methods with dispersion span 0.05 eV, or 6% of r²SCAN+rVV10's value.", "zero_point_term_to_add_eV": {"r²SCAN+rVV10": -0.01}}, {"quantity": "adsorption energy", "definition": "The energy of the path's start less that of the reactants apart. It's negative where the gas binds, before it reacts. Only places near the reacting sites were searched.", "eV": {"r²SCAN+rVV10": -0.62, "HSE06-D3(BJ)": -0.77, "rev-vdW-DF2": -0.57, "RPBE": 0.28, "ωB97M-V on a cluster": -0.76}, "agreement": "The slab's 3 methods with dispersion agree on the sign, and span 0.20 eV, or 32% of r²SCAN+rVV10's value. RPBE, without dispersion, has the opposite sign to r²SCAN+rVV10.", "zero_point_term_to_add_eV": {"r²SCAN+rVV10": 0.02}}, {"quantity": "reaction energy", "definition": "The energy of the path's end less that of the reactants apart. It's negative where the step releases energy. The product is the minimum in which this path ends, and may not be the lowest.", "eV": {"r²SCAN+rVV10": -1.33, "HSE06-D3(BJ)": -1.52, "rev-vdW-DF2": -0.96, "RPBE": 0.17, "ωB97M-V on a cluster": -1.4}, "agreement": "The slab's 3 methods with dispersion agree on the sign, and span 0.56 eV, or 42% of r²SCAN+rVV10's value. RPBE, without dispersion, has the opposite sign to r²SCAN+rVV10.", "zero_point_term_to_add_eV": {"r²SCAN+rVV10": 0.03}}], "rate_constants": {"about": "log₁₀ of rates in s⁻¹ over one saddle at one site, by harmonic transition-state theory. Each takes its method's energies, and r²SCAN+rVV10's quantum vibrations of the atoms that the zero-point terms cover, with those under 50 cm⁻¹ raised to that. The spread is that of the methods with dispersion. It isn't the whole error, since tunnelling, other paths, anharmonic motion and the other atoms' entropy are left out. None is given where a barrier is too low for the theory, or from a molecule that the method binds by under 3kT. They haven't been checked against measurements, and aren't rates of growth or etching.", "tables": [{"of": "From the gas over the saddle. It's for a free site and an ideal gas at 1 Torr, and holds while adsorbed molecules mostly desorb again. None is given where they would mostly fill the site.", "rates": [{"celsius": 300, "log10_per_second": {"r²SCAN+rVV10": -1.9, "HSE06-D3(BJ)": -0.6, "rev-vdW-DF2": -2.7, "RPBE": -11.4, "ωB97M-V on a cluster": -2.4}, "spread_in_decades": 2.1}, {"celsius": 400, "log10_per_second": {"r²SCAN+rVV10": -1.4, "HSE06-D3(BJ)": -0.3, "rev-vdW-DF2": -2.1, "RPBE": -9.5, "ωB97M-V on a cluster": -1.8}, "spread_in_decades": 1.8}, {"celsius": 500, "log10_per_second": {"r²SCAN+rVV10": -1.0, "HSE06-D3(BJ)": -0.1, "rev-vdW-DF2": -1.6, "RPBE": -8.1, "ωB97M-V on a cluster": -1.4}, "spread_in_decades": 1.5}]}, {"of": "From the path's start over the saddle. The molecule can desorb instead, so this doesn't rank gases by how readily they react.", "rates": [{"celsius": 300, "log10_per_second": {"r²SCAN+rVV10": 4.2, "HSE06-D3(BJ)": 4.2, "rev-vdW-DF2": 3.8, "RPBE": null, "ωB97M-V on a cluster": 2.5}, "spread_in_decades": 1.7}, {"celsius": 400, "log10_per_second": {"r²SCAN+rVV10": 5.3, "HSE06-D3(BJ)": 5.3, "rev-vdW-DF2": 5.0, "RPBE": null, "ωB97M-V on a cluster": 3.9}, "spread_in_decades": 1.4}, {"celsius": 500, "log10_per_second": {"r²SCAN+rVV10": 6.2, "HSE06-D3(BJ)": 6.2, "rev-vdW-DF2": 5.9, "RPBE": null, "ωB97M-V on a cluster": 5.0}, "spread_in_decades": 1.2}]}, {"of": "Backwards from the path's end over the saddle.", "rates": [{"celsius": 300, "log10_per_second": {"r²SCAN+rVV10": -1.3, "HSE06-D3(BJ)": -1.7, "rev-vdW-DF2": 1.2, "RPBE": 2.4, "ωB97M-V on a cluster": -2.4}, "spread_in_decades": 3.6}, {"celsius": 400, "log10_per_second": {"r²SCAN+rVV10": 0.8, "HSE06-D3(BJ)": 0.5, "rev-vdW-DF2": 2.9, "RPBE": 4.0, "ωB97M-V on a cluster": -0.2}, "spread_in_decades": 3.1}, {"celsius": 500, "log10_per_second": {"r²SCAN+rVV10": 2.3, "HSE06-D3(BJ)": 2.0, "rev-vdW-DF2": 4.1, "RPBE": 5.1, "ωB97M-V on a cluster": 1.5}, "spread_in_decades": 2.6}]}]}, "states": {"about": "All of these are r²SCAN+rVV10's, unless a key names another method. An atom's number is its place in the cell, and a bonded neighbour is any atom within about 1.3 times the sum of the covalent radii, which at a saddle can be a mere contact. Energies count from the surface before the step, with any arriving gas far away. An imaginary wavenumber is from DFT's curvature along a direction that the optimiser's model gave, so its size is a lower limit. Bader's charges are left out where their basins were doubtful, and on a slab with covalent bonds between like atoms, where their signs can mislead. Löwdin's are on another scale, and are too positive by the electrons that their orbitals miss, as their mean shows. A slab's gap and edges are those of the whole thin slab at its k-points, surface states and underside included, so they aren't the material's own. Those points omit Γ, so they can overstate even the slab's gap, and serve only to compare states. Where a molecule has no bound empty level, its LUMO is a state of its box. The dipole is the whole cell's, and is positive where its positive end is on top.", "in_order": [{"state": "the surface before the step", "is": "a minimum", "bonded_neighbours_Å": {"Ge11": "Ge23 2.43, Ge27 2.44, Ge12 2.53", "Ge12": "Ge11 2.53, Ge28 2.53, Ge24 2.53"}, "loewdin_charges_e": {"Ge11": 0.26, "Ge12": 0.01, "mean of all atoms": 0.03}, "gap_eV": {"r²SCAN+rVV10": 1.1, "HSE06-D3(BJ)": 1.51}, "band_edges_from_the_vacuum_eV": {"r²SCAN+rVV10": {"highest_filled": -6.46, "lowest_empty": -5.36}, "HSE06-D3(BJ)": {"highest_filled": -6.7, "lowest_empty": -5.19}}, "dipole_e_Å": -1.9}, {"state": "the arriving gas", "is": "a molecule of SiCl₄", "lengths_Å": {"Si159–Cl160": 2.02}, "bonded_neighbours_Å": {"Si159": "Cl160 2.02, Cl161 2.02, Cl162 2.02, Cl163 2.02", "Cl160": "Si159 2.02"}, "loewdin_charges_e": {"Si159": 1.19, "Cl160": -0.2, "mean of all atoms": 0.08}, "homo_lumo_gap_eV": {"r²SCAN+rVV10": 7.08, "HSE06-D3(BJ)": 7.89}}, {"state": "the path's start", "is": "a minimum", "energy_eV": -0.62, "lengths_Å": {"Si159–Ge12": 4.2, "Cl160–Ge11": 2.67, "Si159–Cl160": 2.09}, "bonded_neighbours_Å": {"Ge11": "Ge23 2.46, Ge27 2.46, Ge12 2.57, Cl160 2.67", "Ge12": "Ge24 2.53, Ge28 2.53, Ge11 2.57", "Si159": "Cl163 2.00, Cl162 2.00, Cl161 2.01, Cl160 2.09", "Cl160": "Si159 2.09, Ge11 2.67"}, "loewdin_charges_e": {"Ge11": 0.22, "Ge12": -0.03, "Si159": 1.16, "Cl160": -0.1, "mean of all atoms": 0.03}, "gap_eV": {"r²SCAN+rVV10": 1.54, "HSE06-D3(BJ)": 1.94}, "dipole_e_Å": -1.44}, {"state": "the saddle", "is": "a saddle", "energy_eV": 0.26, "lengths_Å": {"Si159–Ge12": 2.96, "Cl160–Ge11": 2.39, "Si159–Cl160": 2.28}, "angles_deg": {"Cl160–Si159–Ge12": 79, "Si159–Cl160–Ge11": 107}, "imaginary_wavenumber_per_cm": 105, "bonded_neighbours_Å": {"Ge11": "Cl160 2.39, Ge27 2.44, Ge23 2.44, Ge12 2.49", "Ge12": "Ge11 2.49, Ge24 2.50, Ge28 2.50, Si159 2.96", "Si159": "Cl162 2.02, Cl163 2.04, Cl161 2.05, Cl160 2.28, Ge12 2.96", "Cl160": "Si159 2.28, Ge11 2.39"}, "loewdin_charges_e": {"Ge11": 0.23, "Ge12": -0.07, "Si159": 1.05, "Cl160": -0.06, "mean of all atoms": 0.03}, "gap_eV": {"r²SCAN+rVV10": 1.71, "HSE06-D3(BJ)": 2.11}, "dipole_e_Å": -1.8}, {"state": "the path's end", "is": "a minimum", "energy_eV": -1.33, "lengths_Å": {"Si159–Ge12": 2.39, "Cl160–Ge11": 2.16, "Si159–Cl160": 3.89}, "bonded_neighbours_Å": {"Ge11": "Cl160 2.16, Ge23 2.43, Ge27 2.44, Ge12 2.53", "Ge12": "Si159 2.39, Ge28 2.47, Ge24 2.48, Ge11 2.53", "Si159": "Cl163 2.02, Cl162 2.03, Cl161 2.03, Ge12 2.39", "Cl160": "Ge11 2.16"}, "loewdin_charges_e": {"Ge11": 0.32, "Ge12": -0.06, "Si159": 0.96, "Cl160": -0.21, "mean of all atoms": 0.03}, "gap_eV": {"r²SCAN+rVV10": 1.74, "HSE06-D3(BJ)": 2.14}, "dipole_e_Å": -1.9}]}, "structures": {"about": "Positions in Å of the reacting groups and the atoms that hold them, with the vacuum along +z. The slab is periodic in its plane, so two bonded atoms may be printed a cell apart. The minima and saddles are r²SCAN+rVV10's.", "the path's start": "Ge11 9.06 8.00 15.14; Ge12 11.54 8.00 15.84; Ge23 8.10 6.00 14.08; Ge24 11.89 6.15 14.14; Ge27 8.10 9.99 14.08; Ge28 11.89 9.85 14.14; Si159 8.89 8.03 19.11; Cl160 7.66 8.02 17.42; Cl161 7.63 8.08 20.67; Cl162 10.00 6.36 19.08; Cl163 10.05 9.67 19.03", "the saddle": "Ge11 8.93 8.02 15.13; Ge12 11.35 7.99 15.69; Ge23 8.08 5.96 14.13; Ge24 11.92 6.10 14.17; Ge27 8.08 10.04 14.05; Ge28 11.91 9.90 14.17; Si159 10.49 8.07 18.53; Cl160 8.51 8.40 17.45; Cl161 9.55 8.63 20.27; Cl162 10.68 6.06 18.59; Cl163 12.25 9.08 18.74", "the path's end": "Ge11 8.66 7.99 15.27; Ge12 11.18 8.01 15.49; Ge23 8.10 5.97 14.04; Ge24 11.89 6.04 14.16; Ge27 8.09 10.03 14.06; Ge28 11.88 9.96 14.15; Si159 11.35 8.14 17.88; Cl160 7.54 7.92 17.11; Cl161 10.21 9.74 18.41; Cl162 10.52 6.47 18.66; Cl163 13.23 8.40 18.57"}, "run_times": ["relaxations with the learned potential PET-MAD and D3(BJ) (158 atoms): 47 s on 8 vCPUs (AMD EPYC).", "r²SCAN+rVV10 relaxation in our DFT code, with the learned potential PET-MAD choosing the steps, 5 runs (158 to 163 atoms): 113 to 468 s each on 16 vCPUs (AMD EPYC, Intel Xeon).", "r²SCAN+rVV10 single point in our DFT code, with a search for lower electronic states, 8 runs (158 to 163 atoms): 208 to 454 s each on 16 vCPUs (AMD EPYC).", "search for the step's paths with the learned potential PET-MAD and D3(BJ) (163 atoms): 5,002 s on 16 vCPUs (AMD EPYC).", "r²SCAN+rVV10 relaxation of a molecule in our DFT code, with the learned potential PET-MAD choosing the steps (5 atoms): 13 s on 8 vCPUs (AMD EPYC).", "r²SCAN+rVV10 single point of a molecule in our DFT code, with a search for lower electronic states (5 atoms): 20 s on 8 vCPUs (AMD EPYC).", "r²SCAN+rVV10 search for saddles and their ends in our DFT code, with the learned potential PET-MAD choosing the steps (163 atoms): 2,691 s on 16 vCPUs (Intel Xeon).", "rev-vdW-DF2 single point of a molecule in our DFT code, with a search for lower electronic states (5 atoms): 12 s on 8 vCPUs (AMD EPYC).", "RPBE single point of a molecule in our DFT code, with a search for lower electronic states (5 atoms): 16 s on 8 vCPUs (Intel Xeon).", "HSE06-D3(BJ) single point of a molecule in our DFT code, with a search for lower electronic states (5 atoms): 14 s on 8 vCPUs (AMD EPYC).", "rev-vdW-DF2 single point in our DFT code, with a search for lower electronic states (158 atoms): 143 s on 16 vCPUs (AMD EPYC).", "RPBE single point in our DFT code, with a search for lower electronic states (158 atoms): 155 s on 16 vCPUs (AMD EPYC).", "HSE06-D3(BJ) single point in our DFT code, with a search for lower electronic states (158 atoms): 40 s on one H200.", "rev-vdW-DF2 single points on 3 structures in our DFT code, with a search for lower electronic states (163 atoms): 1,302 s on 16 vCPUs (AMD EPYC 9755).", "RPBE single points on 3 structures in our DFT code, with a search for lower electronic states (163 atoms): 636 s on 16 vCPUs (AMD EPYC).", "HSE06-D3(BJ) single points on 3 structures in our DFT code, with a search for lower electronic states (163 atoms): 144 s on one H100.", "r²SCAN+rVV10 force constants by finite differences in our DFT code, 4 runs (158 to 163 atoms): 837 to 4,912 s each on 16 vCPUs (AMD EPYC, AMD EPYC 9755, Intel Xeon).", "r²SCAN+rVV10 force constants by finite differences in our DFT code (5 atoms): 76 s on 8 vCPUs (AMD EPYC).", "single points of a molecule or a capped cluster in HSE06-D3(BJ), ωB97M-V, r²SCAN+rVV10, in a triple-zeta basis, in our DFT code, 2 runs (5 to 21 atoms): 7 to 35 s each on 8 vCPUs (AMD EPYC).", "single points of a molecule or a capped cluster in HSE06-D3(BJ), ωB97M-V, r²SCAN+rVV10, in a triple-zeta basis, in our DFT code, 3 runs (26 atoms): 67 to 113 s each on 16 vCPUs (Intel Xeon)."]}